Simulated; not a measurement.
{"formula": "C11H8Cl2N2OS", "space_group": "P-1", "property": "Bader charges", "method": {"name": "r²SCAN+rVV10, with Bader's analysis of the density", "program": "our DFT code", "known_error": "In our tests on over 100 crystals, our DFT code's and VASP's mean charges of an element differed by 0.01 e in the median, and by about 0.3 e at most, in perchlorates, where our DFT code's match a calculation with all the electrons."}, "notes": ["Sites are numbered by element in the order of the structure's list, and are given only where an element's atoms differ by 0.05 e or more.", "A Bader charge is not an oxidation state: in a salt it's usually smaller, and in an alloy it also counts how the atoms share the space.", "Our own script averages the atoms' charges, and gives any maximum of the density on a bond between two like atoms of a non-metal or metalloid to those atoms.", "The remaining notes are on the crystal's structure and ground state.", "In a crystal of molecules, the gap in r²SCAN+rVV10 was typically 35 to 45% narrower than by G₀W₀ in our tests."], "values": {"mean_charges_e": {"C": 0.26, "H": 0.14, "O": -1.22, "N": -1.33, "S": 0.39, "Cl": -0.24}, "charges_of_unlike_sites_e": {"C1": 0.01, "C2": 0.07, "C3": 1.51, "C4": 0.05, "C5": 0.05, "C6": 0.96, "C7": 0.02, "C8": 0.48, "C9": 0.03, "C10": -0.02, "C11": -0.27, "H1": 0.53, "H2": 0.05, "H3": 0.09, "H4": 0.07, "H5": 0.07, "H6": 0.09, "H7": 0.13, "H8": 0.07, "N1": -1.37, "N2": -1.29}, "mean_basin_volumes_Å3": {"C": 9.3, "H": 5.8, "O": 16.9, "N": 14.7, "S": 22.6, "Cl": 29.5}}, "structure": {"cell": {"a": 6.977, "b": 8.399, "c": 10.275, "alpha": 95.83, "beta": 106.83, "gamma": 96.28}, "sites": [["C", "2i", 0.0024, 0.4068, 0.2191], ["C", "2i", 0.1285, 0.4784, 0.3624], ["C", "2i", 0.137, 0.3769, 0.1293], ["C", "2i", 0.1784, 0.6454, 0.4037], ["C", "2i", 0.209, 0.3814, 0.4619], ["C", "2i", 0.2291, 0.1735, 0.9856], ["C", "2i", 0.2995, 0.7129, 0.5346], ["C", "2i", 0.3256, 0.0093, 0.8437], ["C", "2i", 0.3292, 0.4449, 0.594], ["C", "2i", 0.3746, 0.6114, 0.6295], ["C", "2i", 0.4643, 0.1409, 0.8557], ["H", "2i", 0.0055, 0.1337, 0.0774], ["H", "2i", 0.0907, 0.7052, 0.7793], ["H", "2i", 0.0975, 0.5091, 0.827], ["H", "2i", 0.3137, 0.8949, 0.7813], ["H", "2i", 0.3339, 0.8432, 0.5597], ["H", "2i", 0.3882, 0.3649, 0.6672], ["H", "2i", 0.4159, 0.8445, 0.191], ["H", "2i", 0.47, 0.6613, 0.7321], ["O", "2i", 0.2599, 0.4848, 0.1154], ["N", "2i", 0.1157, 0.2219, 0.0675], ["N", "2i", 0.1919, 0.0268, 0.9173], ["S", "2i", 0.4281, 0.2979, 0.963], ["Cl", "2i", 0.0836, 0.7776, 0.2903], ["Cl", "2i", 0.1614, 0.1722, 0.4196]], "relaxed_in": "r²SCAN+rVV10", "starting_structure": "a measured one from the Crystallography Open Database"}, "ground_state": {"method": "r²SCAN+rVV10", "program": "our DFT code", "energy_above_hull_meV_per_atom": 301, "magnetic_order": "none"}, "notes_on_the_results": {"notes": ["The basins leave out 3% of the cell, where the density is under 0.001 electrons per bohr³."]}, "run_times": {"this_property": ["Our DFT code, r²SCAN+rVV10 single point with Bader charges (50 atoms, 84 k-points): 48 s on 16 vCPUs (Intel Xeon)."]}}